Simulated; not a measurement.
{"material": "amorphous Hf₀.₇Sm₀.₃O₁.₈₅ on 4H-SiC", "family": "amorphous insulators on GaN and silicon carbide", "design": {"channel": "4H-SiC", "host": "Hf", "guest": "Sm", "share": 0.3, "nitrogen": 0}, "what": "one cell of amorphous Hf₀.₇Sm₀.₃O₁.₈₅", "formula": "Hf24Sm10O63", "method": "Quenched from the melt with the learned potential PET-MAD, which also gave the vibrations, and relaxed with its cell in r²SCAN (our DFT code). The gap with vibrations is from one snapshot, so its difference from the gap at rest is noisy. A gap is at Γ. It passes over one filled level for every 20 anions, and up to as many empty ones that are spread over fewer than ten atoms. The optical permittivity is from r²SCAN in VASP.", "check_against_measurements": {"summary": "Barriers for holes were compared with 18 photoemission values from three groups, mostly of simple oxides on GaN. A change of insulator within one group's values was 0.63 eV off, against 1.03 eV for predicting no change, but among the metal oxides alone it was hardly better than predicting no change. Barriers for electrons failed the same check (1.6 eV off, no better than no change), and oxynitrides, the interface's own dipole and the other properties are unchecked.", "properties": {"barrier for holes": {"bar": "missed, with an error in a change of 0.63 eV, where 0.5 was allowed and predicting no change gives 1.03", "least_change_taken_as_resolved": "0.65 eV"}}, "failed": {"barrier for electrons": "an error in a change of 1.63 eV, against a bar of 0.50 and 1.60 for predicting no change"}}, "known_limit": "Against 12 measured cases on GaN and SiC, ten of this method's conduction edges were within about 0.8 eV, as often high as low. MgO's was about 3 eV too low, and that of an oxide of Al and Ti 1.5 eV too high. So a change in the barrier for electrons between insulators was no better than predicting none. Where our DFT code holds a lanthanide's 4f shell in the core, it uses pslibrary's PAW files with an added f projector. That projector was set by agreement with VASP, so a repeat in VASP isn't wholly independent.", "caveats": ["The learned potential treated Sm as Y. DFT has Sm with its 4f shell in the core, so the edges leave out any 4f levels.", "By our own rule, a cell is partly crystallised if its cations' strongest Bragg peak is over half a perfect crystal's. Glassy ones have 0.15 to 0.4 of it, and some lie between.", "The hybrid's gaps of these glasses can miss those of real films by about 2 eV either way. Silica's is 9.9 eV against a measured 8.9 (Afanas'ev and Stesmans, 2000), and MgO's barriers on GaN are 2.3 eV for holes and 0.1 for electrons, against a measured 1.2 and 2.8 (Supardan and colleagues, 2019)."], "quench_ps": 13.8, "partly_crystallised": false, "density_g_cm3": 8.04, "optical_permittivity_zz": 3.904, "gap_ev": {"r2scan": 4.358, "hse06": 5.399, "dielectric_dependent_pbe0": 6.2, "dielectric_dependent_pbe0_with_vibrations": 5.939}, "cations": {"Hf": {"anions_around": 5.958, "median_bond_angstrom": 2.088}, "Sm": {"anions_around": 6.3, "median_bond_angstrom": 2.35}}, "largest_force_left_ev_angstrom": 0.022, "structure_from_learned_potential": {"lattice_angstrom": [[11.106, 0.0, 0.0], [0.0, 11.106, 0.0], [0.0, 0.0, 11.106]], "sites_fractional": [["O", 0.3563, 0.3599, 0.8247], ["Sm", 0.0216, 0.9705, 0.5422], ["O", 0.4537, 0.7257, 0.8792], ["O", 0.5308, 0.7064, 0.2388], ["Hf", 0.9436, 0.4723, 0.5164], ["Sm", 0.5077, 0.9965, 0.5524], ["O", 0.702, 0.527, 0.2597], ["Hf", 0.2694, 0.7036, 0.8785], ["O", 0.7008, 0.1328, 0.0157], ["O", 0.2836, 0.3577, 0.5526], ["Hf", 0.6386, 0.9006, 0.2595], ["O", 0.9187, 0.6097, 0.3907], ["O", 0.8466, 0.4258, 0.9398], ["O", 0.9197, 0.0578, 0.6803], ["O", 0.5827, 0.8674, 0.0807], ["Hf", 0.3273, 0.3931, 0.0015], ["Hf", 0.671, 0.2857, 0.4768], ["Hf", 0.2529, 0.0504, 0.7716], ["O", 0.0628, 0.358, 0.8534], ["Hf", 0.5769, 0.7798, 0.7375], ["O", 0.2809, 0.738, 0.4537], ["O", 0.9207, 0.2696, 0.1495], ["O", 0.5517, 0.3825, 0.5828], ["Hf", 0.8425, 0.6215, 0.2036], ["O", 0.4192, 0.8504, 0.6597], ["O", 0.3413, 0.0794, 0.9187], ["O", 0.2616, 0.2675, 0.3392], ["O", 0.0474, 0.0815, 0.2177], ["O", 0.1802, 0.5927, 0.2918], ["Sm", 0.1845, 0.4318, 0.7045], ["O", 0.9967, 0.7378, 0.2184], ["O", 0.5768, 0.2869, 0.3229], ["Hf", 0.489, 0.2829, 0.7225], ["O", 0.4118, 0.4954, 0.3437], ["O", 0.2043, 0.8668, 0.8076], ["O", 0.7838, 0.6617, 0.0254], ["O", 0.3927, 0.0992, 0.4286], ["O", 0.6923, 0.6505, 0.7931], ["O", 0.105, 0.898, 0.0736], ["Sm", 0.1371, 0.6645, 0.1143], ["Hf", 0.9953, 0.2135, 0.7527], ["Hf", 0.7079, 0.3035, 0.9288], ["Hf", 0.0758, 0.7033, 0.4018], ["O", 0.5755, 0.1788, 0.8383], ["O", 0.0688, 0.7789, 0.5776], ["O", 0.6356, 0.9132, 0.8705], ["Sm", 0.5202, 0.0496, 0.003], ["O", 0.8322, 0.2163, 0.8269], ["Hf", 0.9519, 0.9226, 0.2109], ["Sm", 0.7334, 0.0523, 0.7539], ["O", 0.1778, 0.3039, 0.0585], ["O", 0.001, 0.338, 0.6227], ["O", 0.1212, 0.5405, 0.5229], ["O", 0.2334, 0.5415, 0.9659], ["O", 0.349, 0.0634, 0.1536], ["O", 0.6379, 0.154, 0.5939], ["O", 0.4621, 0.5265, 0.0651], ["Hf", 0.4766, 0.7082, 0.0693], ["Hf", 0.2453, 0.7928, 0.6165], ["O", 0.216, 0.9812, 0.5925], ["O", 0.0741, 0.707, 0.9176], ["O", 0.7808, 0.7979, 0.2015], ["Hf", 0.6776, 0.5184, 0.661], ["O", 0.8693, 0.5503, 0.6697], ["O", 0.3902, 0.1355, 0.6644], ["O", 0.0488, 0.3856, 0.3676], ["O", 0.5687, 0.6468, 0.5945], ["Hf", 0.9986, 0.375, 0.0286], ["Sm", 0.1826, 0.091, 0.0686], ["O", 0.0895, 0.068, 0.8747], ["O", 0.0262, 0.8824, 0.374], ["O", 0.6245, 0.4045, 0.7975], ["O", 0.4204, 0.3114, 0.1371], ["O", 0.5687, 0.0676, 0.2197], ["Sm", 0.4681, 0.6806, 0.4202], ["O", 0.796, 0.0068, 0.2743], ["Hf", 0.0288, 0.8886, 0.9115], ["O", 0.9841, 0.5303, 0.1117], ["Sm", 0.7314, 0.1898, 0.1977], ["O", 0.1736, 0.1955, 0.6941], ["O", 0.2567, 0.632, 0.716], ["O", 0.66, 0.9062, 0.6413], ["O", 0.7614, 0.4347, 0.5122], ["Hf", 0.754, 0.8361, 0.9931], ["Hf", 0.2524, 0.178, 0.516], ["Sm", 0.8836, 0.6126, 0.8573], ["Hf", 0.2341, 0.4454, 0.3901], ["O", 0.888, 0.9462, 0.0319], ["Hf", 0.9948, 0.2239, 0.3221], ["O", 0.8716, 0.819, 0.8472], ["O", 0.6551, 0.352, 0.0956], ["O", 0.5535, 0.8692, 0.4098], ["O", 0.3095, 0.7519, 0.0635], ["Hf", 0.4153, 0.1776, 0.2664], ["O", 0.0827, 0.14, 0.4599], ["Hf", 0.5479, 0.448, 0.2117], ["O", 0.8261, 0.2323, 0.3852]]}, "structure_after_r2scan": {"lattice_angstrom": [[10.983, -0.075, 0.169], [-0.075, 11.158, 0.164], [0.169, 0.164, 11.457]], "sites_fractional": [["O", 0.3617, 0.361, 0.8268], ["Sm", 0.0092, 0.9639, 0.5451], ["O", 0.4609, 0.7143, 0.8778], ["O", 0.5163, 0.7236, 0.2332], ["Hf", 0.946, 0.4681, 0.5183], ["Sm", 0.5107, 0.9929, 0.5483], ["O", 0.6908, 0.5325, 0.263], ["Hf", 0.2749, 0.7063, 0.8733], ["O", 0.7008, 0.1381, 0.014], ["O", 0.281, 0.3561, 0.5427], ["Hf", 0.63, 0.8949, 0.2544], ["O", 0.9184, 0.6052, 0.3942], ["O", 0.8507, 0.4247, 0.9432], ["O", 0.9234, 0.0645, 0.6871], ["O", 0.5857, 0.8701, 0.0756], ["Hf", 0.3344, 0.3989, 0.9988], ["Hf", 0.6651, 0.2892, 0.4743], ["Hf", 0.2527, 0.0507, 0.77], ["O", 0.067, 0.3528, 0.8581], ["Hf", 0.582, 0.7756, 0.7365], ["O", 0.2879, 0.7426, 0.4587], ["O", 0.9334, 0.2706, 0.1525], ["O", 0.5495, 0.3836, 0.5841], ["Hf", 0.8402, 0.6222, 0.2029], ["O", 0.4205, 0.8469, 0.6664], ["O", 0.333, 0.0807, 0.9152], ["O", 0.2547, 0.2661, 0.3354], ["O", 0.0401, 0.0765, 0.2264], ["O", 0.1843, 0.5979, 0.2971], ["Sm", 0.1887, 0.4332, 0.702], ["O", 0.9927, 0.7354, 0.2224], ["O", 0.5743, 0.2837, 0.3212], ["Hf", 0.4908, 0.2808, 0.7245], ["O", 0.4108, 0.4881, 0.336], ["O", 0.2046, 0.8686, 0.8063], ["O", 0.7816, 0.6626, 0.0277], ["O", 0.3897, 0.1024, 0.4278], ["O", 0.6979, 0.6466, 0.7876], ["O", 0.1029, 0.8971, 0.0771], ["Sm", 0.1437, 0.6713, 0.117], ["Hf", 0.9974, 0.2144, 0.7582], ["Hf", 0.7077, 0.306, 0.9272], ["Hf", 0.0738, 0.7009, 0.4042], ["O", 0.5735, 0.1803, 0.8416], ["O", 0.0689, 0.7724, 0.5757], ["O", 0.6375, 0.9024, 0.867], ["Sm", 0.5111, 0.052, 0.0077], ["O", 0.8303, 0.2244, 0.8252], ["Hf", 0.947, 0.9175, 0.2143], ["Sm", 0.7309, 0.0548, 0.7556], ["O", 0.182, 0.3166, 0.06], ["O", 0.0054, 0.3398, 0.6292], ["O", 0.1234, 0.5408, 0.5188], ["O", 0.2408, 0.5464, 0.9641], ["O", 0.3399, 0.0681, 0.1547], ["O", 0.6391, 0.1589, 0.5934], ["O", 0.4597, 0.5304, 0.0723], ["Hf", 0.4793, 0.7116, 0.0645], ["Hf", 0.2448, 0.7941, 0.6145], ["O", 0.215, 0.9815, 0.5943], ["O", 0.0784, 0.71, 0.9222], ["O", 0.7757, 0.7925, 0.2019], ["Hf", 0.6819, 0.5176, 0.6596], ["O", 0.8722, 0.5478, 0.665], ["O", 0.3928, 0.1364, 0.6643], ["O", 0.0457, 0.384, 0.3733], ["O", 0.5744, 0.6466, 0.5983], ["Hf", 0.0023, 0.381, 0.0305], ["Sm", 0.1723, 0.1, 0.0666], ["O", 0.0864, 0.0678, 0.8733], ["O", 0.0137, 0.8753, 0.3755], ["O", 0.6271, 0.4027, 0.794], ["O", 0.4228, 0.3069, 0.131], ["O", 0.5596, 0.0629, 0.219], ["Sm", 0.4743, 0.6706, 0.42], ["O", 0.7884, 0.9996, 0.2709], ["Hf", 0.033, 0.8889, 0.9177], ["O", 0.9818, 0.532, 0.1134], ["Sm", 0.7327, 0.188, 0.1974], ["O", 0.1755, 0.195, 0.6911], ["O", 0.2557, 0.637, 0.7171], ["O", 0.6677, 0.904, 0.6398], ["O", 0.7643, 0.4287, 0.5148], ["Hf", 0.7555, 0.8364, 0.9917], ["Hf", 0.2489, 0.1769, 0.5162], ["Sm", 0.8885, 0.6127, 0.8528], ["Hf", 0.2311, 0.4426, 0.3881], ["O", 0.8877, 0.9444, 0.0361], ["Hf", 0.9968, 0.2222, 0.3255], ["O", 0.8771, 0.825, 0.8504], ["O", 0.6595, 0.3572, 0.0928], ["O", 0.561, 0.8627, 0.4104], ["O", 0.3166, 0.7659, 0.0489], ["Hf", 0.4084, 0.1762, 0.265], ["O", 0.0798, 0.1383, 0.4609], ["Hf", 0.5467, 0.4411, 0.2072], ["O", 0.8245, 0.2287, 0.3855]]}, "run_times": ["r²SCAN and HSE06 on the channel's crystal in our DFT code (8 atoms): 8 s on 16 vCPUs (Intel Xeon).", "melt, quench and vibrations of the glass with PET-MAD, 6 runs (97 atoms): 1,700 to 1,896 s each on 4 vCPUs (AMD EPYC).", "r²SCAN relaxation of the glass in our DFT code, 6 runs (97 atoms): 146 to 876 s each on 16 vCPUs (AMD EPYC, Intel Xeon).", "levels of the glass in our DFT code, once with HSE06 and twice with dielectric-dependent PBE0, 6 runs (97 atoms): 410 to 712 s each on 16 vCPUs (AMD EPYC, Intel Xeon).", "melt and quench of the insulator on the channel with PET-MAD, 10 runs (274 atoms): 766 to 1,724 s each on 16 vCPUs (AMD EPYC, Intel Xeon).", "r²SCAN relaxation of the stack in our DFT code, 10 runs (370 atoms): 280 to 985 s each on 16 vCPUs (Intel Xeon)."]}